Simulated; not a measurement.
{"formula": "Rb2Cu2TiS4", "space_group": "P4_2/mcm", "property": "relaxed structure and ground state", "method": {"name": "LDA", "program": "dft", "in_general": "The crystal is relaxed with density functional theory in a plane-wave PAW code, using LDA, the local density approximation, with spin. DFT starts from a learned potential's guess (PET-MAD or PET-OMat) where that lies near the starting structure, and from the starting structure too where the guess goes far. A few collinear magnetic orders are tried wherever a moment survives, and the relaxation keeps the starting symmetry unless such an order lowers it. All this is at 0 K, for perfectly ordered crystals, without zero-point energy, spin–orbit coupling, a Hubbard U or long-range dispersion forces.", "caveats": ["Its PAW files were made for PBE, and in tests two programs' LDA formation energies typically differed by 0.01 eV per atom, and by 0.02 in oxides."]}, "values": {"volume_Å3_per_atom": 21.13, "density_g_per_cm3": 4.14, "formation_energy_eV_per_atom": -1.136, "band_gap_eV": 1.53, "least_direct_gap_eV": 1.77, "magnetic_order": "none"}, "structure": {"cell": {"a": 5.438, "c": 12.864}, "sites": [["Rb", "4i", 0.2608, 0.2608, 0], ["Cu", "4e", 0, 0.5, 0.25], ["Ti", "2b", 0, 0, 0.25], ["S", "8o", 0.2428, 0.2428, 0.3475]], "relaxed_in": "LDA", "starting_structure": "a measured one from the Crystallography Open Database", "before_relaxation": {"space_group": "P4_2/mcm", "cell": {"a": 5.605, "c": 13.154}, "sites": [["Rb", "4i", 0.2631, 0.2631, 0], ["Cu", "4e", 0, 0.5, 0.25], ["Ti", "2b", 0, 0, 0.25], ["S", "8o", 0.2368, 0.2368, 0.348]]}}, "measured": ["Measured at 153 K: a = 5.605 Å and c = 13.154 Å (Huang and Ibers, Inorganic Chemistry, 2001; COD 4319681). The relaxed volume is 8.0% smaller. In the measured cell, the relaxed fractional coordinates put every atom within 0.05 Å of its measured place."], "notes_on_the_results": {"notes": ["Relaxed Rb₂Cu₂TiS₄: space group P4_2/mcm, 18 atoms in the primitive cell, 21.13 Å³ per atom, 4.14 g/cm³", "Neighbours: Rb has 8 S (4 at 3.34 and 4 at 3.37 Å) [RbS₈ cube]. Cu has 4 S at 2.30 Å and 2 Ti at 2.72 Å [CuS₄ tetrahedron, angles 105 to 114°]. Ti has 4 S at 2.25 Å and 4 Cu at 2.72 Å [TiS₄ tetrahedron]. S has 1 Ti at 2.25 Å, 2 Cu at 2.30 Å and 4 Rb (2 at 3.34 and 2 at 3.37 Å). The shortest Rb–Rb distance is 3.68 Å, Rb–Cu 3.75 Å, Rb–Ti 3.79 Å and Cu–Cu 3.85 Å.", "Formation energy: −1.136 eV per atom, from bcc Rb (space group Im-3m), fcc Cu (space group Fm-3m), ω-Ti (space group P6/mmm; LDA puts this form 24 meV per atom lower than hcp Ti) and orthorhombic S₈ (space group Fddd).", "Magnetism: no moments survive from a start with parallel spins.", "Band gap (LDA): 1.53 eV, indirect, from M to Γ. The least direct gap is 1.77 eV, at Γ."]}, "run_times": {"this_calculation": ["LDA single point, 2 runs (18 atoms): 12 s (100 k-points) and 13 s (32 k-points, spin-polarised) on 4 vCPUs (AMD EPYC).", "LDA relaxation (18 atoms, 32 k-points, 5 steps): 13 s on 4 vCPUs (AMD EPYC).", "LDA single point with band energies, 2 runs (18 atoms, 32 k-points): 8 s (bands at 13 k-points) and 13 s (bands at 25 k-points) on 4 vCPUs (AMD EPYC).", "Together these used 3.9 vCPU-minutes."]}}